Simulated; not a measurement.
{"material": "amorphous B₃₃Si₃₁Ca₂₇Al₉ oxide", "nominal_atomic_percent": {"Al": 3.57, "B": 13.1, "Ca": 10.71, "O": 60.32, "Si": 12.3}, "how_its_cells_were_made": "The learned potential PET-MAD-S 1.6 cooled 6 melts of about 98 atoms (starting temperature 3700 to 4200 K) at 100 to 120 K/ps, with its pressure corrected to DFT's, to 45% of their starting temperature, and then to 300 K in a few ps. VASP, in r²SCAN+rVV10 without spin, then relaxed each glass's atoms and volume at 0 K. Springs kept the hot anions from pairing. So fast a quench leaves more disorder than a real glass has, and the composition may really crystallise or unmix.", "cell": "Number 6 of 6. One cell's values scatter about the glass's.", "atoms_in_the_cell": {"Al": 4, "B": 12, "Ca": 10, "O": 58, "Si": 12}, "structure": {"method": "A learned potential's quench, last relaxed in r²SCAN+rVV10 by our DFT code.", "cubic_cell_side_angstrom": 10.734, "positions_angstrom": {"Al": [[5.95, 5.23, 9.79], [1.64, 7.0, 3.49], [6.52, 2.99, 1.69], [5.89, 1.05, 4.11]], "B": [[1.22, 10.12, 6.68], [7.44, 4.82, 3.68], [5.1, 7.76, 8.44], [3.69, 1.05, 10.65], [4.15, 3.45, 7.96], [2.75, 7.67, 8.77], [6.65, 7.68, 3.73], [7.99, 9.69, 3.77], [10.6, 7.18, 1.33], [3.19, 0.29, 3.66], [7.5, 4.38, 6.01], [9.03, 6.02, 5.12]], "Ca": [[3.7, 4.07, 0.21], [7.32, 7.54, 6.94], [4.12, 8.76, 5.48], [2.8, 1.81, 6.04], [8.03, 2.91, 9.73], [0.93, 2.4, 10.06], [5.17, 0.12, 8.49], [10.6, 1.36, 4.57], [6.56, 10.45, 0.99], [9.83, 4.72, 2.45]], "O": [[8.25, 5.93, 3.88], [0.54, 8.24, 3.96], [2.01, 0.74, 4.07], [3.43, 10.45, 2.41], [3.06, 0.03, 9.77], [3.98, 8.02, 9.24], [8.23, 5.5, 6.25], [9.18, 9.82, 4.5], [6.75, 9.58, 9.49], [6.95, 4.13, 4.78], [7.39, 4.36, 2.42], [4.78, 4.29, 8.84], [0.76, 6.43, 2.03], [7.79, 5.33, 9.83], [10.06, 2.99, 0.79], [7.68, 8.47, 3.19], [0.67, 10.45, 10.56], [8.93, 1.4, 6.44], [7.11, 1.34, 8.34], [8.82, 10.02, 0.07], [7.24, 7.44, 0.63], [5.01, 0.87, 0.0], [0.6, 0.62, 7.09], [9.67, 6.43, 0.61], [10.04, 0.46, 1.96], [6.21, 7.9, 4.98], [0.79, 5.06, 7.02], [2.62, 6.57, 7.99], [10.51, 8.53, 1.39], [1.68, 8.49, 9.08], [3.14, 4.06, 7.17], [5.56, 2.15, 2.84], [9.88, 1.86, 8.89], [3.15, 7.9, 3.19], [2.54, 10.05, 6.61], [5.29, 8.62, 7.39], [1.94, 5.71, 4.61], [4.26, 2.12, 7.81], [5.01, 6.05, 0.44], [9.16, 10.1, 8.15], [0.28, 9.18, 6.32], [9.26, 7.4, 5.54], [5.98, 6.8, 2.88], [9.38, 2.59, 3.25], [8.72, 7.83, 9.25], [6.34, 1.33, 5.76], [7.17, 10.72, 3.47], [1.11, 3.17, 5.18], [7.8, 1.79, 1.16], [2.46, 8.73, 0.76], [2.9, 2.04, 0.35], [6.04, 3.69, 0.17], [5.93, 6.7, 8.64], [1.89, 4.42, 9.47], [7.36, 3.48, 7.02], [10.18, 5.21, 4.8], [4.31, 0.27, 4.51], [5.01, 8.61, 1.38]], "Si": [[8.31, 9.43, 9.36], [8.34, 6.73, 10.41], [0.89, 4.74, 5.41], [10.23, 10.02, 0.86], [2.08, 5.03, 8.0], [5.79, 7.14, 1.31], [10.21, 8.62, 5.05], [2.03, 9.61, 10.21], [3.5, 8.9, 1.97], [9.8, 0.81, 7.71], [7.35, 1.84, 6.86], [9.31, 1.96, 1.79]]}}, "density": {"method": "The volume that VASP's r²SCAN+rVV10 gave after the learned potential's quench.", "known_error": "It was 4% from the measured density (root mean square) in 45 oxide glasses and dense films.", "g_per_cm3": 2.56}, "thermal_conductivity": {"method": "Calculated by the harmonic theory of Allen and Feldman, in r²SCAN+rVV10 without spin, by our plane-wave PAW DFT code. That relaxed the cell's atoms again at its volume, to 0.003 eV/Å, and found its force constants by perturbation theory, at 500 eV and Γ. They were interpolated to 4×4×4 wavevectors, with the long-ranged forces of the Born charges. A mode's diffusivity sums its couplings to the others by the heat flux, and we gave that sum's delta function a Gaussian's standard deviation of 1.5 meV, which is four spacings of the lower half of the modes. The modes have Bose–Einstein statistics, and the structure is frozen at every temperature. Anharmonicity, the long free paths of sound waves, any electrons' heat and a film's interfaces are left out.", "known_error": "It usually reads low, and it failed its check on films. For about 55 bulk oxide glasses at room temperature, it gave a median 0.8 of the measured value, and 0.65 to 1.1 for eight in ten. About a quarter of those were measured as diffusivities, which we multiplied by our own heat capacities. For 19 oxide and nitride films the median was 0.8 too, but that range was 0.5 to 1.6, and it predicted the changes between one laboratory's films no better than assuming none. In–Zn and In–Ga–Zn oxides read 0.45 to 0.75, and no oxide of Hf or Zr could be checked. Other temperatures are nearly unchecked, and the cold values can be much lower still, as Si₃N₄'s was at 100 K.", "at_300_k_w_per_m_k": 0.768, "along_x_y_and_z_at_300_k_w_per_m_k": [0.79, 0.819, 0.695], "by_temperature_w_per_m_k": {"100 K": 0.419, "150 K": 0.565, "200 K": 0.658, "250 K": 0.722, "300 K": 0.768, "400 K": 0.829, "500 K": 0.868, "600 K": 0.893}}, "dielectric_response": {"method": "Perturbation theory in r²SCAN+rVV10 by our DFT code, on a shifted 2×2×2 mesh, with the ions' part from the harmonic modes at Γ. One soft mode can dominate that part in a cell.", "known_error": "These weren't themselves checked against measurements. In 356 oxide cells both constants were a median 2% above those of a method in VASP, whose static constant erred by about 25% against measured oxides. That one was 1.6 to 1.8 times too high for five of nine films with much La or Zr, and only 0.4 to 0.6 of the four highest measured constants, those of Nb₂O₅, SrTa₂O₆, LaLuO₃ and a bismuth borate.", "electronic_dielectric_constant": 2.5, "static_dielectric_constant": 6.03, "mean_born_charges_e": {"Al": 2.71, "B": 2.17, "Ca": 2.35, "O": -1.69, "Si": 3.15}}, "run_times": ["r²SCAN+rVV10 relaxation, perturbation theory with a field and Allen–Feldman sums in our DFT code (96 atoms): 430 s on 16 vCPUs (AMD EPYC)."]}